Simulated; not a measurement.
{"step": "SiCl4* → SiCl3* + Cl*", "covered_by": "Si*, 12 in the cell, or 8.9 a nm²", "face": "Mo₃Si(110)", "about": "Part of a network of reactions for the thermal atomic layer deposition of Mo3Si on itself. The slab was cut from the crystal at rev-vdW-DF2's lattice (a = 4.891 Å), and is 6.7 Å thick, with its lowest 44% of atoms held and Si outermost. In rev-vdW-DF2 it had the lowest surface energy of 15 endings of 5 low-index faces that aren't polar, each in its smallest cell, at chemical potentials midway between those of the film's equilibria with its two neighbouring solids. In rev-vdW-DF2's tests of this slab with Cl, CO and an adatom, a finer k-mesh than the energies' moved an energy of adsorption by up to 0.008 eV (0.5%), a wider cell (where the site was the same) by 0.005 eV (0.3%), and more held layers by 0.05 eV (3.1%), where the percentages are of those energies' mean size.", "method": "Plane-wave PAW DFT in our DFT code. rev-vdW-DF2 made the structures and vibrations, from starts that learned potentials proposed, and r²SCAN+rVV10, optB88-vdW and RPBE are single points on those structures. optB88-vdW is close kin to rev-vdW-DF2, so their agreement shows little. RPBE has no dispersion, so it binds large fragments too weakly, to the slab and to each other. A star marks what is adsorbed. Energies are electronic, with no zero-point energy unless they say so. PET-MAD ran with D3 dispersion. The slab is Mo48Si24, with its lowest 32 atoms held, in a cell of 1.35 nm² by 27.5 Å, with a dipole correction. Its k-mesh is 2×2 shifted for structures and 3×3 shifted for energies, which are extrapolated from a Gaussian smearing of 0.2 eV. Each energy had a search for lower electronic states. rev-vdW-DF2's also tested for a magnet, and the other methods have spin only where it found one. In a bond or a structure the slab's atoms are marked (s) and the layer's (l), and z is from the slab's highest atom under the layer alone. Atoms count as bonded within 1.22 times the sum of their covalent radii plus 0.1 Å, and hollows of different stacking aren't told apart. Wavenumbers are with the slab held still, so by the reduced mass the stretch of a bond to one of its atoms is too low, by up to about half where that atom is much the lighter. The layer is held still too, so the stretch of a heavy atom's bond to one of its light atoms can be several times too low. The layer serves as the surface. Its atoms stay near their places in the lowest arrangement found in which all touch the slab, and none of the slab's moves by over about 1.8 Å. Each energy is taken against that layer alone. Whatever the equation names is added to the whole layer. Whether such a layer would form, or last at a process's temperature, isn't tested here. Each reactant and product is at its lowest found, in a cell of its own with the whole layer. But SiCl4* was sought by landing the free molecule, so a lower form may lie behind a barrier. A path may pass through such a form, and the values still count from the given one.", "the_layer_alone_in_rev-vdW-DF2": {"copies_by_their_bonds": {"Si to 3 Mo and 2 Si": 6, "Si to 2 Mo and 2 Si": 4, "Si to 3 Mo and 1 Si": 2}, "contacts_of_bonding_length_between_copies": {"Si–Si": 9}}, "search": "The learned potential PET-MAD began 18 scans and 40 guesses with the bonds half made, and refined the lowest. DFT tried 2 of its lowest paths, and a lower one may exist. Moves between sites are taken to be faster than the step.", "known_errors": ["Against 15 barriers of small molecules on Ru, Rh, Ir and NiAl, derived from measurements (three are those of functionals that match molecular beams, one of them RPBE), the mean absolute error was 0.41 eV (46% of the mean size) in rev-vdW-DF2, 0.50 (55%) in r²SCAN+rVV10, 0.35 (39%) in optB88-vdW and 0.16 (18%) in RPBE. On average rev-vdW-DF2 put the 7 from the gas 0.56 eV (77%) too low, the 5 splittings on the surface 0.29 eV (31%) too low and the 3 recombinations 0.28 eV (22%) too high. In rev-vdW-DF2, 29 differences between them of over 0.2 eV (0.87 on average) were 58% off, and 86% had the right sign. So rev-vdW-DF2 missed our pass mark (0.2 eV and 25%, with differences under 50% off and 85% right in sign). RPBE met it. Trends between faces are barely tested. No measured case had a halogen, a precursor or a large ligand, or was on Mo or a silicide.", "That check is of clean faces. Among spectators only two values were checked, water's binding among O on Ru and CO's barrier to burning among O on Rh (with 0.44 of a layer, against the measured 0.5), and the mean absolute error was 0.18 eV (20% of the mean size) in rev-vdW-DF2, 0.33 (37%) in r²SCAN+rVV10, 0.18 (21%) in optB88-vdW and 0.27 (30%) in RPBE. These are too few for a pass.", "A lower arrangement may exist. A fragment that is no step's reactant has seldom had such a start.", "Of 161 random states and tops on covered faces, a search twice as long from another seed found one lower by over 0.1 eV for 29 (18%), by 1.12 eV at most, and only a higher one for 25. It found one for 1 of the 2 that had none.", "In 14 random cases with no spin in the narrower cells, VASP's r²SCAN+rVV10 gave the saddles' heights over their two ends within 0.008 eV of this program's on average (1.0% of their mean size), and 0.04 eV at worst."], "outcome": "The top is a saddle that was converged on DFT's forces, with a negative curvature along its mode. DFT relaxations from its two sides gave the structures before and after it. Those could stop at 0.05 eV/Å, so either may be a shelf and no true minimum.", "top_above_the_reactants_eV": {"covered": {"rev-vdW-DF2": 1.1, "r²SCAN+rVV10": 1.22, "optB88-vdW": 1.12, "RPBE": 1.44, "range": "0.34 eV, 28% of their mean size (0.12 eV without RPBE)"}, "clean": {"rev-vdW-DF2": 0.26, "r²SCAN+rVV10": 0.35, "optB88-vdW": 0.33, "RPBE": 0.62}}, "top_above_the_free_molecule_eV": {"covered": {"rev-vdW-DF2": 0.61, "r²SCAN+rVV10": 0.73, "optB88-vdW": 0.51, "RPBE": 1.69, "range": "1.18 eV, 133% of their mean size (0.22 eV without RPBE)", "signs": "agree"}, "clean": {"rev-vdW-DF2": -0.17, "r²SCAN+rVV10": -0.12, "optB88-vdW": -0.21, "RPBE": 0.92}}, "rise_of_the_top_from_the_clean_face_eV": {"rev-vdW-DF2": 0.79, "r²SCAN+rVV10": 0.85, "optB88-vdW": 0.72, "RPBE": 0.76, "range": "0.13 eV, 17% of their mean size (0.13 eV without RPBE)", "signs": "agree"}, "rates": {"about": "By transition-state theory, at kT/h over the highest in free energy of the top and the two sides, with no tunnelling, diffusion or count of equivalent paths. Where two fragments meet, a constant is per site, and is to be multiplied by both coverages. The adsorbate's atoms vibrate harmonically on a rigid slab, with imaginary modes and those under 50 cm⁻¹ raised to that, which understates the entropy of what is loosely bound. They leave out the layer's own vibrations and the entropy of its arrangements. The products apart have no energy here, so no rise to them is counted.", "°C": [200, 300, 400], "forward": {"rev-vdW-DF2_zero_point_change_to_the_top_eV": -0.03, "rev-vdW-DF2_prefactor_over_the_top_at_300_°C_per_s": "1.4e+12", "log10_rate_constant_per_s": {"rev-vdW-DF2": [0.7, 2.7, 4.2], "r²SCAN+rVV10": [-0.6, 1.7, 3.2], "optB88-vdW": [0.5, 2.6, 4.0], "RPBE": [-2.9, -0.2, 1.6], "range": [3.6, 2.9, 2.6], "range_without_RPBE": [1.3, 1.0, 1.0]}}, "from_the_gas": {"about": "Of an ideal gas that is trapped at every collision, and then either leaves or takes this step, on 15 sites a nm².", "collisions_per_site_and_s_at_10_Pa": [6200.0, 5600.0, 5200.0], "log10_chance_per_collision": {"rev-vdW-DF2": [-10.4, -9.1, -8.1], "r²SCAN+rVV10": [-11.7, -10.1, -9.0], "optB88-vdW": [-9.3, -8.1, -7.3], "RPBE": [-21.8, -18.5, -16.1], "range": [12.5, 10.4, 8.8], "range_without_RPBE": [2.4, 2.0, 1.7]}}}, "in_rev-vdW-DF2": {"apart": {"SiCl4*": "no bond to the slab", "Cl*": "Cl to 1 Si"}, "along_the_path": {"before": {"eV_against_the_top_on_the_structures_mesh": -1.01, "parting_Si2–Cl5_Å": 2.04, "bonded": "no bond to the slab"}, "top": {"eV_against_the_top_on_the_structures_mesh": 0.0, "parting_Si2–Cl5_Å": 2.19, "bonded": "Si to 1 Si"}, "after": {"eV_against_the_top_on_the_structures_mesh": -0.79, "parting_Si2–Cl5_Å": 3.58, "bonded": "Si to 1 Si; Cl to 1 Si"}}, "at_the_top": {"bonds_to_the_slab_Å": {"Si2–Si(l)": [2.67]}, "own_bonds_Å": {"Cl1–Si2": 2.08, "Si2–Cl3": 2.07, "Si2–Cl4": 2.16, "Si2–Cl5": 2.19}, "bader_charge_e": -0.36, "bader_charges_e": {"Cl1": -0.7, "Si2": 2.44, "Cl3": -0.72, "Cl4": -0.69, "Cl5": -0.68}, "work_function_eV": {"the_layer_alone": 4.97, "with_it": 5.57}, "wavenumbers_cm-1": "78i 27 33 36 55 88 128 159 167 200 233 285 421 449 523", "structure_Å": "Cl1 0.00 0.00 5.46; Si2 -0.04 -1.06 3.66; Cl3 -0.03 -3.08 4.12; Cl4 2.02 -0.63 3.22; Cl5 -2.18 -0.63 3.41; Si(l) -0.10 -1.19 1.00"}}, "notes": ["SiCl4* is taken as it lands from the gas, with no full bond from its Si to the slab. A form with one may be much lower, and may be the one in which it lands on another face.", "On the clean face, the reactants are still whole on both sides of the saddle, so it only changes how they're bound.", "The two faces' tops are bound in unlike ways, so their difference includes a change of path.", "In RPBE the reactant lies above the free molecule at this structure, so barriers and rates from that state mean little there."], "run_times": ["a search for a fragment's layers with the learned potential PET-MAD (104 atoms): 2,033 s on 16 vCPUs (AMD EPYC).", "anneals by molecular dynamics, and relaxations with a learned potential, and not DFT (84 atoms): 94 s on one shared H100.", "relaxations with a learned potential, and not DFT (84 atoms): 1 s on one shared H100.", "rev-vdW-DF2 relaxation of a slab in our DFT code, 5 runs (84 atoms): 54 to 101 s each on 16 vCPUs (AMD EPYC, Intel Xeon).", "rev-vdW-DF2 single point on a slab in our DFT code, with a search for lower electronic states, 4 runs (84 to 89 atoms): 39 to 488 s each on 16 vCPUs (AMD EPYC, Intel Xeon).", "a search for a fragment's poses with the learned potential PET-MAD (89 atoms): 530 s on 16 vCPUs (AMD EPYC).", "a search for a step's saddles with the learned potential PET-MAD (89 atoms): 2,963 s on 16 vCPUs (Intel Xeon).", "rev-vdW-DF2 search for a saddle and its ends in our DFT code, with the learned potential PET-MAD choosing the steps (89 atoms): 726 s on 16 vCPUs (AMD EPYC).", "r²SCAN+rVV10 single point on a slab in our DFT code, with a search for lower electronic states, 2 runs (84 to 89 atoms): 304 to 598 s each on 16 vCPUs (Intel Xeon).", "optB88-vdW single point on a slab in our DFT code, with a search for lower electronic states, 2 runs (84 to 89 atoms): 51 to 197 s each on 16 vCPUs (AMD EPYC, Intel Xeon).", "RPBE single point on a slab in our DFT code, with a search for lower electronic states, 2 runs (84 to 89 atoms): 39 to 60 s each on 16 vCPUs (AMD EPYC, Intel Xeon).", "rev-vdW-DF2 force constants of an adsorbate by finite differences in our DFT code (89 atoms): 1,513 s on 16 vCPUs (Intel Xeon)."]}